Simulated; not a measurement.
{"formula": "Dy2ZnS4", "space_group": "Pnma", "property": "point defect", "of": {"defect": "F on S's site", "site": ["S", "4c", 0.069, 0.25, 0.7419]}, "method": {"name": "HSE06 supercell at one k-point, with the atoms held where r²SCAN left them after a search in PBEsol, and corrected for its size", "program": "VASP 6.6.1, with our DFT code for the band gap and the permittivities, and pydefect 0.10.1 for the correction"}, "notes": ["Only the nearest neighbours are listed, so longer bonds may be left out.", "The remaining notes are on the crystal's structure and ground state.", "Dy is calculated as trivalent, with its 4f electrons held in the core, so their moment and levels are left out. Its PAW file is pslibrary's, regenerated with an added f projector that was set by agreement with VASP.", "The gap in r²SCAN is usually too narrow, but the 4f levels that are left out, above all Pr's and Tb's, can really lie inside a wide gap, and make the real one narrower still."], "caution": "Some of these results are doubtful; see the notes after them.", "values": {"host_band_gap_eV": 3.32, "stable_charges": [1, -1], "transition_levels": [{"charges": "+1/-1", "above_valence_band_eV": 2.96, "below_conduction_band_eV": 0.36}]}, "structure": {"cell": {"a": 13.49, "b": 7.879, "c": 6.301}, "sites": [["Dy", "4a", 0, 0, 0], ["Dy", "4c", 0.2336, 0.25, 0.4939], ["Zn", "4c", 0.4081, 0.25, 0.911], ["S", "4c", 0.069, 0.25, 0.7419], ["S", "4c", 0.4098, 0.25, 0.2731], ["S", "8d", 0.1681, 0.5154, 0.2454]], "relaxed_in": "r²SCAN", "starting_structure": "a calculated one from the Materials Project"}, "ground_state": {"method": "r²SCAN", "program": "our DFT code", "energy_above_hull_meV_per_atom": 19, "magnetic_order_without_4f_moments": "none"}, "notes_on_the_results": {"notes": ["Charges from +1 to −3 were calculated, in a supercell of 56 atoms whose images lie 10.1 Å apart. There, at one mean-value k-point, away from Γ, VASP relaxed 22 defect structures with PBEsol, and then, with r²SCAN, the best at each charge that the defect held. A relaxation stops, often at its first step in the second functional, once it is predicted to gain under 4 meV more in the first or 8 meV in the second, and that gain is counted. One that runs out of steps may have up to 50 meV left. The size correction (after Kumagai and Oba) uses a static permittivity of 12.2 to 14.8 by axis. Of three sites it is on the one that is lowest at a charge of +1, by 0.00 and 0.36 eV in PBEsol. Its other charges were started only there, and on another site its levels may differ.", "VASP then ran HSE06 on five of the defect's structures and on the perfect cell, with the atoms held. Those are the states that were stable in r²SCAN or might become so, and the hybrid hasn't tested any other charge. The valence-band top is the perfect cell's highest level, moved by r²SCAN's step from its k-point to the true top, and the gap of 3.3 eV is HSE06's by our DFT code. The 4f electrons of Dy are held in the core, so any band edge, level or trapping that they would bring is left out.", "As the Fermi level rises through the gap, the defect's charge goes from +1 to −1. (+1/−1) lies 2.96 eV above the valence-band top and 0.36 eV below the conduction-band bottom. It takes more than one electron at once (negative U), and there the charge 0 lies 0.27 eV higher.", "Counting from the valence-band top, the study from r²SCAN's energies, in the same gap, has (+1/−1) at 2.85 eV.", "At a charge of +1, it has 2 Dy at 2.23 Å, where S had 1 Zn at 2.38 Å and 3 Dy at 2.72 Å (of which 1 Dy is now 3.52 Å away and 1 Zn is now 3.19 Å away), and lies 0.7 Å off the site. At a charge of −1, it has 2 Dy at 2.14 to 2.23 Å, where S had 1 Zn at 2.38 Å and 3 Dy at 2.72 Å (of which 1 Dy is now 3.67 Å away and 1 Zn is now 3.12 Å away), and lies 1.3 Å off the site.", "HSE06 often makes so wide a gap too narrow, by a few tenths of an eV or, in the widest, by over 2 eV, so levels may lie further from one edge or both than is given, and one just inside the true gap may be missed.", "The remaining notes are on the crystal's structure and ground state.", "Learned potentials relaxed some other structures of this formula and put them higher, and DFT didn't calculate them, so one may still be lower."], "on_the_method": {"known_error": "Twenty donors' levels were 0.13 eV from measured ones on average, but the eight deeper than 0.1 eV were 0.3 off and the worst 1.2."}}, "run_times": {"this_property": ["Our DFT code, r²SCAN single point (28 atoms, 18 k-points): 33 s on 4 vCPUs (Intel Xeon).", "Our DFT code, HSE06 single point (28 atoms, 18 k-points): 2.7 min on 32 vCPUs (Intel Xeon).", "Our DFT code, r²SCAN single point with band energies (28 atoms, 32 k-points, bands at 4 k-points): 10 s on 16 vCPUs (AMD EPYC).", "Our DFT code, r²SCAN DFPT Γ-point phonons, permittivity and Born charges with their ground state (28 atoms, 24 k-points, 192-point k-mesh for the field's response in a reduced basis): 13 min on 16 vCPUs (AMD EPYC).", "pydefect, finite-size charge corrections, 32 runs: 2 to 4 s each on 4 vCPUs (AMD EPYC), summing to 94 s.", "Its runs, timed or not, include those on the perfect crystal, and the semilocal search for the defect's structures."]}}